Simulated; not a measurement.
{"subject": "Segregation of Cl in place of Cu to the coincidence interface of Al-terminated θ-CuAl2(001) with Ta-terminated WC-type TaN(0001)", "series": ["Guests in place of Cu at the coincidence interface of Al-terminated θ-CuAl2(001) with Ta-terminated WC-type TaN(0001), in which the guest changes", "Cl in place of Cu at the interfaces of CuAl2 (θ phase), in which the other material or the faces that meet changes"], "method": "Plane-wave PAW r²SCAN, at a cutoff of 510 eV, with no spin–orbit coupling, zero-point energy or entropy. The periodic cell has 198 sites and one guest for every 1.08 nm² of the interface, 8.5 Å from its images. Its size is fixed, and its second interface, whose atoms are held, is 13.0 Å away across the CuAl2. The learned potential PET-MAD proposed forms at the interface from 41 starts. r²SCAN relaxed 8 of those forms, mostly the likeliest to be lowest. The perfect crystal, in a cell of 96 sites, was searched likewise. Throughout, the perfect crystal included, the guest replaces one Cu atom. It may prefer another sort of site, which isn't compared here. A guest beside a vacancy wasn't tried, and a large one may lie lower there. Nor was it tried on the sites of the TaN or inside that, where it may lie lower. Relaxations ran to 0.015 eV/Å, looser than the program's default, on 4 k-points with a Gaussian smearing of 0.25 eV. Each energy is a single point on 22 k-points, at a smearing of 0.15 eV, with a search for lower electronic states, extrapolated to no smearing. In those the program solves a few k-points and interpolates to the rest, which isn't its default, and the search's trials take a coarser mesh. The other cells' meshes are about as dense. The other methods are such single points on r²SCAN's lowest structures, scaled to their own volume of CuAl2: PBEsol (480 eV, lengths × 1.0011) and RPBE (480 eV, lengths × 1.0199). Neighbours are an element's atoms up to 1.25 times as far as its nearest. A Bader charge is left out where the program warned that the basins are ill-defined. A segregation energy is a form's energy less that of the guest's lowest form in the perfect crystal, so a negative one means that the interface binds it. Whether the guest would dissolve or precipitate isn't tested.", "known_errors": "In our tests on 6 cases at interfaces, twice the area moved the lowest segregation energy by 0.04 eV on average (8% of the mean size, and at most 0.11 eV), and the change in the work of separation by 0.07 eV on average (8% of the mean size, and at most 0.18 eV). Harder searches on other potentials found a form over 0.05 eV lower, in the bulk or at the interface, in none of 20 random cases, and on the faces in 4 of 20. None of those tests had a compound wire or SiO2. ", "lab_check": "Too few measurements could be compared to pass or fail our segregation energies at interfaces. Against the only one, a loosely measured enthalpy at Al's interface with Al₂O₃, r²SCAN bound the guest too weakly, by 57% of the measured size.", "clean_interface": {"method": "r²SCAN", "surface_cells_of_wire_and_partner": [3, 15], "angle_between_their_shortest_lattice_vectors_deg": 15.0, "wire_strain_percent": 0, "partner_principal_strains_percent": [0.1, -3.7], "wire_thickness_A": 13.0, "partner_thickness_A": 11.0, "wire_atoms_in_a_full_layer": 18, "wire_atoms_added_at_the_interface": 3, "wires_outer_layers": [{"atoms": 15, "spacing_from_the_partners_first_layer_A": 2.29}], "pairs_across_the_interface": {"Al-N": {"shortest_A": 3.65}, "Al-Ta": {"shortest_A": 2.73, "within_3.49_A": {"pairs_per_nm2": 41.7, "mean_A": 2.83}}, "Cu-Ta": {"shortest_A": 4.0}}, "work_of_separation_J_m2": 4.26, "parted_face": "The faces keep the interface's own arrangement or number of atoms, so they aren't both perfect.", "work_of_adhesion_against_a_perfect_face_J_m2": 3.75, "work_of_parting_one_layer_within_the_wire_J_m2": 2.36, "found_by": "learned potentials' searches over translations and the number of the wire's formula units, with the lowest forms relaxed in r²SCAN. The orientation and termination were chosen, and the interface was kept sharp.", "antisites": "Unlike atoms of the wire have changed places beside the clean interface, so some may lie on the other element's sites. Sites here are named by their atoms in the clean cell. So a guest or vacancy in such an atom's place is really on the other sublattice, and its binding includes that antisite's removal, while the other element in its place restores the crystal's order."}, "in_the_perfect_crystal": [{"form": "off its site, with one Cu site left empty 2.8 Å away", "r²SCAN": {"site_without_the_guest": {"neighbours": "2 Cu at a mean 2.40 Å and 8 Al at a mean 2.56 Å", "Voronoi_volume_A3": 12.1}, "guest_off_that_site_A": 2.82, "guest_to_neighbours_A": {"Al": [2.3, 2.3, 2.41, 2.42], "Cu": [3.12, 3.12, 3.26, 3.68, 3.69, 3.85, 3.85, 3.86, 3.86]}, "guest_Voronoi_volume_A3": 16.5, "largest_move_of_the_host_A": 0.69}}], "at_the_interface": [{"form": "in place of Cu, 3.2 Å from the plane (the roomiest site)", "such_places_per_nm2": 0.93, "r²SCAN": {"site_without_the_guest": {"neighbours": "7 Al at a mean 2.68 Å and 3 Cu at a mean 2.71 Å", "Voronoi_volume_A3": 14.5}, "guest_off_that_site_A": 1.22, "guest_to_neighbours_A": {"Al": [2.27, 2.4], "Cu": [2.31]}, "guest_Voronoi_volume_A3": 18.7, "largest_move_of_the_host_A": 0.63, "segregation_energy_eV": -1.67}}, {"form": "off its site, 3.3 Å from the plane, with one Cu site (the tightest) left empty 1.9 Å away", "such_places_per_nm2": 0.93, "r²SCAN": {"site_without_the_guest": {"neighbours": "2 Cu at a mean 2.43 Å and 7 Al at a mean 2.50 Å", "Voronoi_volume_A3": 12.4}, "guest_off_that_site_A": 1.87, "guest_to_neighbours_A": {"Al": [2.3, 2.35, 2.63, 2.88], "Cu": [2.7]}, "guest_Voronoi_volume_A3": 18.5, "largest_move_of_the_host_A": 1.63, "segregation_energy_eV": -1.51}}, {"form": "off its site, 3.1 Å from the plane, with one Cu site left empty 2.0 Å away", "such_places_per_nm2": 0.93, "r²SCAN": {"site_without_the_guest": {"neighbours": "6 Al at a mean 2.54 Å and 3 Cu at a mean 2.46 Å", "Voronoi_volume_A3": 13.0}, "guest_off_that_site_A": 1.97, "guest_to_neighbours_A": {"Al": [2.3, 2.33, 2.64, 2.86], "Cu": [2.95, 3.04, 3.67]}, "guest_Voronoi_volume_A3": 18.3, "largest_move_of_the_host_A": 1.25, "guest_Bader_charge_e": -1.12, "segregation_energy_eV": -1.48}}, {"form": "off its site, 3.2 Å from the plane, with one Cu site left empty 1.5 Å away", "such_places_per_nm2": 0.93, "r²SCAN": {"site_without_the_guest": {"neighbours": "6 Al at a mean 2.58 Å and 3 Cu at a mean 2.49 Å", "Voronoi_volume_A3": 13.3}, "guest_off_that_site_A": 1.52, "guest_to_neighbours_A": {"Al": [2.26, 2.3, 2.48], "Cu": [3.11, 3.25, 3.26, 3.42, 3.53, 3.71]}, "guest_Voronoi_volume_A3": 18.4, "largest_move_of_the_host_A": 1.27, "guest_Bader_charge_e": -1.1, "segregation_energy_eV": -1.06}}, {"form": "in place of Cu, 3.1 Å from the plane", "such_places_per_nm2": 0.93, "r²SCAN": {"site_without_the_guest": {"neighbours": "1 Cu at a mean 2.37 Å and 8 Al at a mean 2.54 Å", "Voronoi_volume_A3": 12.7}, "guest_off_that_site_A": 1.29, "guest_to_neighbours_A": {"Al": [2.27, 2.32, 2.47], "Cu": [2.64]}, "guest_Voronoi_volume_A3": 16.9, "largest_move_of_the_host_A": 0.81, "segregation_energy_eV": -0.59}}, {"form": "off its site, 2.1 Å from the plane, with one Cu site left empty 3.1 Å away", "such_places_per_nm2": 0.93, "r²SCAN": {"site_without_the_guest": {"neighbours": "7 Al at a mean 2.46 Å and 1 Cu at a mean 2.44 Å", "Voronoi_volume_A3": 12.9}, "guest_off_that_site_A": 3.13, "guest_to_neighbours_A": {"Al": [2.26, 2.33, 2.41, 2.61]}, "guest_Voronoi_volume_A3": 17.5, "largest_move_of_the_host_A": 0.56, "segregation_energy_eV": -0.45}}], "lowest_form": {"segregation_energy_eV": {"r²SCAN": -1.67, "PBEsol": -1.75, "RPBE": -1.59}, "agreement": "The methods agree on the sign. In r²SCAN, PBEsol and RPBE the interface binds the guest. They span 0.16 eV, or 9% of the largest."}, "cohesion": {"method": "The cell is parted between its two materials by 13 Å of vacuum, with a dipole correction, and relaxed. The change in the work of separation is the guest's energy on the faces less that in its lowest form at the interface (Rice and Wang's measure), so a positive one strengthens it and a negative one embrittles it. This is ideal brittle parting, with no plasticity, and it matters only as far as the guest gathers there. r²SCAN relaxed 9 of the potential's forms on the faces. The two materials stay joined at the cell's second interface.", "lab_check": "This sort missed its lab check, of the sign of a guest's effect on adhesion. With the guest in the lowest form that counted on either face, r²SCAN (in some cases r²SCAN+rVV10) had the right sign in 12 of 13 cases where it lowers a measured adhesion, and in 6 of 11 where it raises one (3 of 11 before we found values on oxides' faces unsound, and stopped counting them). With the guest kept on the wire's face those were 9 of 13 and 9 of 11. Most of the measurements are loose, and a bare face can be far more reactive than a real one.", "doubts": ["Some of these results are doubtful; see the notes after them."], "with_the_guest_on_the_face_of_the_wire": {"form": "0.3 Å beyond the outermost plane of the face of CuAl2, with one Cu site left empty 2.8 Å away", "r²SCAN": {"site_without_the_guest": {"neighbours": "9 Al at a mean 2.61 Å and 1 Cu at a mean 2.65 Å", "Voronoi_volume_A3": 14.4}, "guest_off_that_site_A": 2.83, "guest_to_neighbours_A": {"Al": [2.32, 2.45]}, "largest_move_of_the_host_A": 1.23, "change_in_work_function_eV": 0.11, "segregation_energy_eV": -3.96}, "change_in_work_of_separation_eV_per_guest": {"r²SCAN": -2.29, "PBEsol": -1.98, "RPBE": -2.09}, "at_this_coverage": {"r²SCAN": {"J_m2": -0.34, "percent_of_the_clean_work": -8.0}}, "agreement": "The methods agree on the sign. In r²SCAN, PBEsol and RPBE it lowers the work of this parting, which may not be the easiest. They span 0.31 eV, or 14% of the largest."}, "with_the_guest_on_the_face_of_the_other_material": "No form there counted, so there's no value, though that parting may be the easier one.", "notes_on_the_results": {"doubts": ["A form on the faces that relaxed about 0.7 eV lower isn't counted, since in it the host slid or rebuilt.", "A form that counts on the faces moves three or more of the host's atoms by over 0.6 Å in this narrow cell, so its energy may depend on the coverage. ", "In r²SCAN, on the faces, the cell without the guest is magnetic, which may be an artefact.", "The clean CuAl2 parts more easily within itself, so this isn't where the joint would break, and its own atoms may also gain by staying on the other face.", "So its faces are metastable, and the value of a guest that disturbs them is unsure by up to about 1.5 eV."]}}, "structure": {"about": "The lowest form at the interface, relaxed in r²SCAN, in Å, from the guest outwards. The interface is normal to z.", "cell": [[6.001, 6.001, 0.0], [-12.001, 6.001, 0.0], [-0.927, -0.064, 23.993]], "atoms": "Cl 0.00 0.00 0.00; Al 0.51 0.34 2.19; Cu 0.16 0.99 -2.08; Al 0.92 -1.91 -1.11; Al -1.59 2.54 -0.38; Al 2.31 1.80 -1.05; Al -1.54 -1.78 2.06; Al -2.30 1.19 2.04; Al -3.24 0.14 -0.68; Al 1.28 -2.51 2.03; Al -1.09 -3.50 -0.53; Al -0.69 -1.33 -3.40; Cu 2.94 -2.26 0.27; Al -0.33 3.13 2.04; Cu -3.10 -2.20 0.20; Al 2.12 -0.23 -3.22; Al 3.34 -0.52 2.00; Al 2.50 2.31 2.05; Cu -2.73 -2.06 -2.11; Al -1.98 1.77 -3.04; Al 4.01 -0.30 -0.90; Cu 3.12 -2.30 -2.16; Ta 0.13 -1.31 4.31; Cu 0.06 0.74 -4.45; Al 1.12 2.93 -3.27; Ta -0.67 1.51 4.34; Al -4.23 -0.92 2.00; Ta 2.14 0.70 4.33; Al 1.17 -3.31 -3.50; Al 2.19 -4.42 -0.89; Al -3.79 -0.17 -3.30; Ta -2.66 -0.49 4.32; Al -4.42 2.62 -0.37; Cu -2.97 3.88 -1.90; Al -3.06 3.86 2.08; Al 4.10 1.78 -3.33; Cu -5.59 0.47 0.35; Ta 2.94 -2.09 4.35; Al -5.33 -1.80 -0.88; Al 4.15 -3.34 2.06; Ta 1.33 3.51 4.32; Cu -2.80 -2.17 -4.51; Ta -1.88 -3.31 4.35; Al -0.85 4.76 -3.22; N 0.53 0.31 5.79; Al -5.10 1.98 2.13; Al 5.29 1.54 2.13; Cu 3.12 -2.32 -4.55; Al 2.07 -5.25 2.03; Al 1.12 -1.25 -5.76; Ta -3.46 2.30 4.34; Al 4.89 -3.45 -0.65; Ta 0.94 -4.10 4.33; Al 2.15 1.70 -5.43; Cu -5.72 0.78 -2.00; Al -0.85 2.81 -5.37; Cu 6.13 0.44 0.20; N -1.47 -1.68 5.79; Al 5.09 -1.22 -3.43; Ta -1.46 4.30 4.33; N -2.27 1.12 5.80; Cu -3.83 5.13 0.14; Cu -2.88 3.77 -4.33; N 1.32 -2.48 5.79; Cu 6.06 0.86 -2.15; Ta 4.94 -0.11 4.33; N -0.27 3.12 5.80; Al -4.96 2.88 -3.27; Al -1.69 -0.48 -6.38; Al 6.19 -1.29 2.00; Cu 6.36 -1.52 -1.39; N 3.32 -0.48 5.80; Al -3.58 1.52 -5.46; N 2.52 2.31 5.80; Al -0.89 -3.27 -5.83; Al 4.05 -4.39 -3.20; Al 3.96 -0.11 -5.55; Cu 0.28 1.03 -6.82; Ta -5.46 0.30 4.33; N -4.27 -0.88 5.79; Ta 0.13 -1.28 7.24; Cu -5.89 0.79 -4.38; Ta -0.66 1.51 7.24; Al -4.91 -1.25 -5.48; Al -7.22 -0.11 2.03; Ta 3.74 -4.89 4.30; Ta 2.13 0.72 7.24; N -3.07 3.92 5.80; Cu 6.15 0.78 -4.58; Ta -2.67 -0.49 7.23; Al -7.69 -0.23 -0.79; Ta 5.73 -2.89 4.32; Al 1.99 -4.15 -6.30; N 4.13 -3.28 5.79; N -5.08 1.92 5.79; Cu 3.43 -2.05 -6.87; Cu -3.19 -2.48 -6.85; N 5.33 1.51 5.80; Ta 2.93 -2.08 7.23; N 2.13 -5.28 5.79; Cu -2.93 3.55 -6.72; Ta 1.33 3.51 7.24; Ta -1.87 -3.28 7.24; Al 5.23 -3.21 -5.56; Ta -3.46 2.31 7.24; Ta 0.93 -4.08 7.23; N 6.13 -1.28 5.79; Ta -1.46 4.31 7.24; Al 2.03 -0.34 -8.38; Al -0.57 4.37 -7.46; Al 8.07 -0.21 -3.18; N 0.53 0.32 8.70; Al 0.31 -2.50 -8.37; Ta 4.93 -0.08 7.23; Cu -0.32 -0.17 -8.75; Cu -5.66 0.84 -6.75; Al -1.34 1.96 -8.56; Ta 7.74 -0.90 4.35; N -1.47 -1.68 8.70; Al 1.41 2.39 -8.58; N -2.27 1.12 8.69; Cu 5.87 0.39 -6.89; Ta -5.46 0.31 7.23; N 1.33 -2.47 8.68; N -7.07 -0.08 5.79; Al 7.15 -1.29 -5.57; Cu -2.01 -1.86 -8.76; N -0.27 3.12 8.69; N 3.33 -0.48 8.68; N 2.53 2.32 8.70; Ta 3.74 -4.89 7.22; Al 4.15 1.77 -8.38; Al -4.15 -0.85 -8.54; Ta 5.74 -2.89 7.23; Cu 2.65 -2.97 -8.84; N -4.27 -0.88 8.69; Al -4.17 1.99 -8.59; Al 4.56 -0.77 -8.62; Al -8.04 -0.08 -5.58; N -3.06 3.92 8.68; Cu -2.47 4.07 -8.94; N 4.13 -3.28 8.67; N -5.07 1.92 8.68; Ta 0.13 -1.28 10.16; Ta -0.66 1.52 10.15; N 5.33 1.52 8.68; N 2.13 -5.28 8.67; Ta 2.14 0.72 10.16; Al 5.12 -3.39 -8.48; Ta -2.66 -0.48 10.14; Ta 7.74 -0.89 7.23; Al 3.26 -5.45 -8.57; N 6.13 -1.28 8.67; Ta 2.94 -2.08 10.13; Ta 1.34 3.52 10.15; Ta -1.87 -3.28 10.16; Cu -6.25 0.28 -8.94; Ta 0.93 -4.08 10.11; Ta -3.46 2.32 10.13; Ta 1.08 -1.23 -10.91; Ta 0.25 1.56 -10.96; Ta -1.77 -0.39 -10.94; Ta -1.46 4.32 10.15; N -7.07 -0.08 8.68; Al 7.20 -1.30 -8.48; Cu 6.79 1.18 -8.83; Ta 4.93 -0.08 10.13; Ta 3.07 0.77 -10.86; Ta -0.93 -3.24 -10.91; Ta -5.47 0.32 10.13; Ta -2.56 2.38 -10.99; N 0.55 0.32 11.61; Ta -0.53 4.37 -10.87; Ta 2.28 3.58 -10.95; Ta 3.88 -2.03 -10.99; N -1.47 -1.67 11.62; Ta 3.74 -4.88 10.12; N -2.26 1.13 11.57; Ta 1.87 -4.04 -11.02; Ta -4.54 0.40 -10.99; N 1.35 -2.47 11.56; Ta 5.74 -2.88 10.12; N -0.26 3.13 11.59; N 3.33 -0.47 11.57; N 2.54 2.31 11.61; N -4.27 -0.88 11.57; Ta 5.87 -0.04 -10.98; Ta -5.36 3.19 -10.93; N -3.06 3.93 11.59; Ta -3.38 5.22 -11.00; N 4.14 -3.27 11.55; Ta 7.74 -0.88 10.12; N -5.08 1.94 11.55; N 5.34 1.52 11.56; N 2.14 -5.27 11.52; N 6.13 -1.28 11.55; Ta -7.38 1.21 -11.00; N -7.07 -0.08 11.59"}, "run_times": ["relaxations with the learned potential PET-MAD, which propose the guest's sites, 3 runs (96 to 198 atoms): 146 to 618 s each on 16 vCPUs (AMD EPYC).", "r²SCAN relaxation, 7 runs (96 atoms): 94 to 353 s each on 8 vCPUs (AMD EPYC, Intel Xeon).", "r²SCAN single point, with a search for lower electronic states, in the DFT code, 2 runs (96 atoms): 359 to 834 s each on 8 vCPUs (AMD EPYC, Intel Xeon).", "PBEsol stresses of the perfect crystal, for its lattice, in the DFT code (6 atoms): 51 s on 16 vCPUs (AMD EPYC).", "PBEsol single point, with a search for lower electronic states, in the DFT code, 2 runs (96 atoms): 186 to 325 s each on 8 vCPUs (Intel Xeon).", "RPBE stresses of the perfect crystal, for its lattice, in the DFT code (6 atoms): 49 s on 16 vCPUs (AMD EPYC).", "RPBE single point, with a search for lower electronic states, in the DFT code, 2 runs (96 atoms): 235 to 282 s each on 8 vCPUs (AMD EPYC, Intel Xeon).", "r²SCAN relaxation, 20 runs (198 atoms): 16 to 82 s each on one H100.", "r²SCAN relaxation, 16 runs (198 atoms): 350 to 1,395 s each on 16 vCPUs (AMD EPYC, Intel Xeon, Intel Xeon 6975P-C).", "r²SCAN single point, with a search for lower electronic states, in the DFT code, 4 runs (198 atoms): 80 to 475 s each on one H100.", "r²SCAN single point, with a search for lower electronic states, in the DFT code, 2 runs (198 atoms): 1,955 to 2,935 s each on 16 vCPUs (Intel Xeon, Intel Xeon 6975P-C).", "r²SCAN single point, with a search for lower electronic states, in the DFT code, in which at least one calculation stopped for want of memory, 4 runs: 207 to 670 s each on 16 vCPUs (AMD EPYC, Intel Xeon).", "r²SCAN single point, with a search for lower electronic states, in the DFT code, 4 runs (198 atoms): 674 to 1,180 s each on 32 vCPUs (AMD EPYC, Intel Xeon).", "PBEsol single point, with a search for lower electronic states, in the DFT code, 5 runs (198 atoms): 34 to 83 s each on one H100.", "RPBE single point, with a search for lower electronic states, in the DFT code, 5 runs (198 atoms): 32 to 215 s each on one H100."]}